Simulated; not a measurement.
{"formula": "Ta3V2Mo", "space_group": "Cmmm", "property": "plasma frequency and Fermi velocity", "method": {"name": "r²SCAN", "program": "The DFT code and BoltzTraP2 26.3.1", "known_error": "In our tests on 28 metals, its plasma frequencies missed the measured ones by 13% in the median and were mostly too high, most of all in the magnets Fe and FeSn, at 1.7 and 2.6 times the measured."}, "notes": ["BoltzTraP2 interpolated the bands from 1748 irreducible k-points. The sums over the Fermi surface are at 300 K, without spin–orbit coupling. The plasma frequency is Drude's, unscreened. All electrons are taken to have one mean free path λ, which isn't calculated. Correlations that make electrons heavier are left out.", "These are the figures of the magnetic order that is given, and can change much with that order.", "The remaining notes are on the crystal's structure and ground state.", "r²SCAN can give a metal moments that are too large, or that the real one lacks, and can choose the wrong order.", "r²SCAN's large moments on V made several metals' volumes over 5% too large in our tests."], "values": {"plasma_frequency_eV": 2.87, "rms_fermi_velocity_1e5_m_per_s": 2.52, "resistivity_times_mean_free_path_1e-16_ohm_m2": 17.1, "lowest_plasma_frequency_eV": 2.48, "highest_plasma_frequency_eV": 3.19, "resistivity_times_mean_free_path_along_best_axis_1e-16_ohm_m2": 15.4, "resistivity_times_mean_free_path_along_worst_axis_1e-16_ohm_m2": 21.2}, "structure": {"cell": {"a": 4.508, "b": 13.574, "c": 6.387}, "sites": [["Ta", "4k", 0, 0, 0.2508], ["Ta", "8n", 0, 0.332, 0.2507], ["V", "2b", 0.5, 0, 0], ["V", "2c", 0.5, 0, 0.5], ["V", "4i", 0, 0.1674, 0], ["Mo", "4j", 0, 0.164, 0.5]], "relaxed_in": "r²SCAN", "starting_structure": "a calculated one from the Alexandria database"}, "ground_state": {"method": "r²SCAN", "program": "dft", "energy_above_hull_meV_per_atom": 72, "magnetic_order": "antiferromagnetic"}, "notes_on_the_results": {"notes": ["The plasma frequency is 3.19 eV along b, 2.90 along a and 2.48 along c, with a root mean square of 2.87. On their own k-mesh, these sums have 0.81 states per eV and atom at the Fermi level.", "The resistivity times λ is 15.4 × 10⁻¹⁶ Ω m² along b, 15.9 along a and 21.2 along c, with a harmonic mean of 17.1."]}, "run_times": {"this_property": ["r²SCAN single point with band energies, 20 runs (24 atoms, 288 k-points, spin-polarised): from 76 s (bands at 50 k-points) to 5.2 min (bands at 160 k-points) on 16 vCPUs, summing to 67 min.", "BoltzTraP2, band interpolation and Boltzmann transport, 5 runs (24 atoms, 36 bands): from 6 s (50 irreducible k-points) to 24 s (1,748 irreducible k-points) on 4 vCPUs, summing to 54 s.", "Together these used 18 vCPU-hours."]}}